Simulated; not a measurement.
{"series": "Ions by the loss of Cl from MCl5, in the gas", "what_changes": "the central atom, M", "about": "These values are gathered from the members' own records, and the series may have further members that aren't given here. A pair of members is compared in the methods that have both. The methods disagree on it if two put it in opposite orders, each by more than any stated margin, and it's otherwise too close to tell if one is within that margin. Signs are counted likewise. A percentage is null where the mean size is within the margin. Agreement between methods doesn't show that they're right.", "quantities": [{"quantity": "the threshold at 0 K of dissociative attachment, with the electron on what is lost, in eV", "methods_and_checks": ["A threshold is the least energy that an electron has to bring for the parts at rest, with no barrier or resonance calculated, and a negative one means that the step gives out energy. Single points in PySCF, in a triple-zeta basis with diffuse functions (quadruple zeta for CCSD(T)), on ωB97X-D3(BJ) structures, with a shared spin–orbit shift and, unless the value is vertical, zero-point energy. A member may never have been made. Each ion has the lowest form that any start reached. Other isomers weren't searched for, and may lie lower. Thresholds of attachment aren't checked against measurements."], "members": [{"member": "e⁻ + NbCl5 → NbCl4 + Cl⁻", "ωB97M-V": -0.86, "PBE0-D3(BJ)": -0.63, "r²SCAN-D4": -0.45, "B2GP-PLYP-D3(BJ)": -0.5, "CCSD(T)": -0.64}, {"member": "e⁻ + TaCl5 → TaCl4 + Cl⁻", "ωB97M-V": -0.07, "PBE0-D3(BJ)": 0.12, "r²SCAN-D4": 0.2, "B2GP-PLYP-D3(BJ)": 0.22, "CCSD(T)": 0.08}, {"member": "e⁻ + MoCl5 → MoCl4 + Cl⁻", "ωB97M-V": -1.91, "PBE0-D3(BJ)": -1.67, "r²SCAN-D4": -1.49, "B2GP-PLYP-D3(BJ)": -1.49, "CCSD(T)": -1.67}, {"member": "e⁻ + WCl5 → WCl4 + Cl⁻", "ωB97M-V": -0.94, "PBE0-D3(BJ)": -0.74, "r²SCAN-D4": -0.65, "B2GP-PLYP-D3(BJ)": -0.63, "CCSD(T)": -0.79}, {"member": "e⁻ + ReCl5 → ReCl4 + Cl⁻", "ωB97M-V": -1.04, "PBE0-D3(BJ)": -0.81, "r²SCAN-D4": -0.68, "B2GP-PLYP-D3(BJ)": -0.71, "CCSD(T)": -0.91}, {"member": "e⁻ + PCl5 → PCl4 + Cl⁻", "ωB97M-V": -1.22, "PBE0-D3(BJ)": -1.23, "r²SCAN-D4": -1.36, "B2GP-PLYP-D3(BJ)": -1.24, "CCSD(T)": -1.14}, {"member": "e⁻ + SbCl5 → SbCl4 + Cl⁻", "ωB97M-V": -1.18, "PBE0-D3(BJ)": -1.2, "r²SCAN-D4": -1.26, "B2GP-PLYP-D3(BJ)": -1.15, "CCSD(T)": -0.99}], "agreement": {"margin": 0.05, "all methods": {"on_each_member's_sign": {"agree": 6, "disagree": 1}, "on_each_pair's_order": {"agree": 19, "disagree": 0, "too_close_to_tell": 2}}, "PBE0-D3(BJ) against ωB97M-V": {"on_each_member's_sign": {"agree": 6, "disagree": 1}, "on_each_pair's_order": {"agree": 20, "disagree": 0, "too_close_to_tell": 1}, "mean_difference": 0.151, "mean_absolute_difference_as_percent_of_the_mean_size": 15.5, "mean_absolute_difference_in_changes_between_members_as_percent_of_their_mean_size": 20.1}, "r²SCAN-D4 against ωB97M-V": {"on_each_member's_sign": {"agree": 6, "disagree": 1}, "on_each_pair's_order": {"agree": 19, "disagree": 0, "too_close_to_tell": 2}, "mean_difference": 0.219, "mean_absolute_difference_as_percent_of_the_mean_size": 27.3, "mean_absolute_difference_in_changes_between_members_as_percent_of_their_mean_size": 42.4}, "B2GP-PLYP-D3(BJ) against ωB97M-V": {"on_each_member's_sign": {"agree": 6, "disagree": 1}, "on_each_pair's_order": {"agree": 20, "disagree": 0, "too_close_to_tell": 1}, "mean_difference": 0.246, "mean_absolute_difference_as_percent_of_the_mean_size": 24.4, "mean_absolute_difference_in_changes_between_members_as_percent_of_their_mean_size": 31.2}, "CCSD(T) against ωB97M-V": {"on_each_member's_sign": {"agree": 6, "disagree": 1}, "on_each_pair's_order": {"agree": 20, "disagree": 0, "too_close_to_tell": 1}, "mean_difference": 0.166, "mean_absolute_difference_as_percent_of_the_mean_size": 16.1, "mean_absolute_difference_in_changes_between_members_as_percent_of_their_mean_size": 10.8}}}, {"quantity": "the threshold at 0 K of dissociative ionisation, in eV", "methods_and_checks": ["A threshold is the least energy that an electron has to bring for the parts at rest, with no barrier or resonance calculated, and a negative one means that the step gives out energy. Single points in PySCF, in a triple-zeta basis with diffuse functions (quadruple zeta for CCSD(T)), on ωB97X-D3(BJ) structures, with a shared spin–orbit shift and, unless the value is vertical, zero-point energy. A member may never have been made. Each ion has the lowest form that any start reached. Other isomers weren't searched for, and may lie lower. The check that follows covers only the members that are marked as within it. On 16 measured thresholds of dissociative ionisation (of halomethanes, three hydrides and three carbonyls), ωB97M-V is off by a mean of 0.25 eV (2.1%), which passes the limit of 3% that was set beforehand, as do its trends."], "members": [{"member": "e⁻ + NbCl5 → NbCl4⁺ + Cl + 2 e⁻", "ωB97M-V": 10.65, "PBE0-D3(BJ)": 10.66, "r²SCAN-D4": 10.71, "B2GP-PLYP-D3(BJ)": 10.63, "CCSD(T)": 10.62}, {"member": "e⁻ + TaCl5 → TaCl4⁺ + Cl + 2 e⁻", "ωB97M-V": 10.77, "PBE0-D3(BJ)": 10.77, "r²SCAN-D4": 10.79, "B2GP-PLYP-D3(BJ)": 10.75, "CCSD(T)": 10.74}, {"member": "e⁻ + MoCl5 → MoCl4⁺ + Cl + 2 e⁻", "ωB97M-V": 10.65, "PBE0-D3(BJ)": 10.66, "r²SCAN-D4": 10.69, "B2GP-PLYP-D3(BJ)": 10.62, "CCSD(T)": 10.65}, {"member": "e⁻ + WCl5 → WCl4⁺ + Cl + 2 e⁻", "ωB97M-V": 10.9, "PBE0-D3(BJ)": 10.88, "r²SCAN-D4": 10.88, "B2GP-PLYP-D3(BJ)": 10.85, "CCSD(T)": 10.86}, {"member": "e⁻ + ReCl5 → ReCl4⁺ + Cl + 2 e⁻", "ωB97M-V": 10.92, "PBE0-D3(BJ)": 10.87, "r²SCAN-D4": 10.83, "B2GP-PLYP-D3(BJ)": 10.86, "CCSD(T)": 10.89}, {"member": "e⁻ + PCl5 → PCl4⁺ + Cl + 2 e⁻", "ωB97M-V": 9.22, "PBE0-D3(BJ)": 9.27, "r²SCAN-D4": 9.28, "B2GP-PLYP-D3(BJ)": 9.13, "CCSD(T)": 9.2}, {"member": "e⁻ + SbCl5 → SbCl4⁺ + Cl + 2 e⁻", "ωB97M-V": 10.59, "PBE0-D3(BJ)": 10.6, "r²SCAN-D4": 10.68, "B2GP-PLYP-D3(BJ)": 10.54, "CCSD(T)": 10.57}], "agreement": {"margin": 0.05, "all methods": {"on_each_member's_sign": {"agree": 7, "disagree": 0}, "on_each_pair's_order": {"agree": 16, "disagree": 0, "too_close_to_tell": 5}}, "PBE0-D3(BJ) against ωB97M-V": {"on_each_member's_sign": {"agree": 7, "disagree": 0}, "on_each_pair's_order": {"agree": 19, "disagree": 0, "too_close_to_tell": 2}, "mean_difference": 0.00143, "mean_absolute_difference_as_percent_of_the_mean_size": 0.2, "mean_absolute_difference_in_changes_between_members_as_percent_of_their_mean_size": 6.3}, "r²SCAN-D4 against ωB97M-V": {"on_each_member's_sign": {"agree": 7, "disagree": 0}, "on_each_pair's_order": {"agree": 16, "disagree": 0, "too_close_to_tell": 5}, "mean_difference": 0.0229, "mean_absolute_difference_as_percent_of_the_mean_size": 0.5, "mean_absolute_difference_in_changes_between_members_as_percent_of_their_mean_size": 12.7}, "B2GP-PLYP-D3(BJ) against ωB97M-V": {"on_each_member's_sign": {"agree": 7, "disagree": 0}, "on_each_pair's_order": {"agree": 19, "disagree": 0, "too_close_to_tell": 2}, "mean_difference": -0.0457, "mean_absolute_difference_as_percent_of_the_mean_size": 0.4, "mean_absolute_difference_in_changes_between_members_as_percent_of_their_mean_size": 5.3}, "CCSD(T) against ωB97M-V": {"on_each_member's_sign": {"agree": 7, "disagree": 0}, "on_each_pair's_order": {"agree": 18, "disagree": 0, "too_close_to_tell": 3}, "mean_difference": -0.0243, "mean_absolute_difference_as_percent_of_the_mean_size": 0.2, "mean_absolute_difference_in_changes_between_members_as_percent_of_their_mean_size": 2.6}}}, {"quantity": "the threshold at 0 K of dissociative attachment, with the electron on what remains, in eV", "methods_and_checks": ["A threshold is the least energy that an electron has to bring for the parts at rest, with no barrier or resonance calculated, and a negative one means that the step gives out energy. Single points in PySCF, in a triple-zeta basis with diffuse functions (quadruple zeta for CCSD(T)), on ωB97X-D3(BJ) structures, with a shared spin–orbit shift and, unless the value is vertical, zero-point energy. A member may never have been made. Each ion has the lowest form that any start reached. Other isomers weren't searched for, and may lie lower. Thresholds of attachment aren't checked against measurements."], "members": [{"member": "e⁻ + NbCl5 → NbCl4⁻ + Cl", "note": "CCSD(T) is unsure, since its triples move it by 0.77 eV for this value.", "ωB97M-V": 0.03, "PBE0-D3(BJ)": 0.34, "r²SCAN-D4": 0.69, "B2GP-PLYP-D3(BJ)": 0.51, "CCSD(T)": 0.3}, {"member": "e⁻ + TaCl5 → TaCl4⁻ + Cl", "note": "The singlet of TaCl4⁻ lies too close to its triplet to be sure of its spin.", "ωB97M-V": 1.59, "PBE0-D3(BJ)": 1.84, "r²SCAN-D4": 2.07, "B2GP-PLYP-D3(BJ)": 1.98, "CCSD(T)": 1.78}, {"member": "e⁻ + MoCl5 → MoCl4⁻ + Cl", "note": "CCSD(T) is unsure, since its triples move it by 0.87 eV for this value.", "ωB97M-V": -1.24, "PBE0-D3(BJ)": -0.84, "r²SCAN-D4": -0.43, "B2GP-PLYP-D3(BJ)": -0.65, "CCSD(T)": -0.98}, {"member": "e⁻ + WCl5 → WCl4⁻ + Cl", "note": "CCSD(T) is unsure, since its triples move it by 0.61 eV for this value.", "ωB97M-V": 0.35, "PBE0-D3(BJ)": 0.66, "r²SCAN-D4": 0.96, "B2GP-PLYP-D3(BJ)": 0.78, "CCSD(T)": 0.47}, {"member": "e⁻ + ReCl5 → ReCl4⁻ + Cl", "note": "CCSD(T) is unsure, since its triples move it by 0.70 eV for this value.", "ωB97M-V": -1.11, "PBE0-D3(BJ)": -0.75, "r²SCAN-D4": -0.37, "B2GP-PLYP-D3(BJ)": -0.64, "CCSD(T)": -1.06}, {"member": "e⁻ + PCl5 → PCl4⁻ + Cl", "ωB97M-V": -1.35, "PBE0-D3(BJ)": -1.24, "r²SCAN-D4": -1.31, "B2GP-PLYP-D3(BJ)": -1.38, "CCSD(T)": -1.33}, {"member": "e⁻ + SbCl5 → SbCl4⁻ + Cl", "ωB97M-V": -2.08, "PBE0-D3(BJ)": -2.02, "r²SCAN-D4": -2.02, "B2GP-PLYP-D3(BJ)": -2.09, "CCSD(T)": -1.93}], "agreement": {"margin": 0.05, "all methods": {"on_each_member's_sign": {"agree": 6, "disagree": 0, "too_close_to_tell": 1}, "on_each_pair's_order": {"agree": 20, "disagree": 1}}, "PBE0-D3(BJ) against ωB97M-V": {"on_each_member's_sign": {"agree": 6, "disagree": 0, "too_close_to_tell": 1}, "on_each_pair's_order": {"agree": 21, "disagree": 0}, "mean_difference": 0.257, "mean_absolute_difference_as_percent_of_the_mean_size": 23.2, "mean_absolute_difference_in_changes_between_members_as_percent_of_their_mean_size": 10.1}, "r²SCAN-D4 against ωB97M-V": {"on_each_member's_sign": {"agree": 6, "disagree": 0, "too_close_to_tell": 1}, "on_each_pair's_order": {"agree": 21, "disagree": 0}, "mean_difference": 0.486, "mean_absolute_difference_as_percent_of_the_mean_size": 43.9, "mean_absolute_difference_in_changes_between_members_as_percent_of_their_mean_size": 24.6}, "B2GP-PLYP-D3(BJ) against ωB97M-V": {"on_each_member's_sign": {"agree": 6, "disagree": 0, "too_close_to_tell": 1}, "on_each_pair's_order": {"agree": 20, "disagree": 0, "too_close_to_tell": 1}, "mean_difference": 0.331, "mean_absolute_difference_as_percent_of_the_mean_size": 31.0, "mean_absolute_difference_in_changes_between_members_as_percent_of_their_mean_size": 18.6}, "CCSD(T) against ωB97M-V": {"on_each_member's_sign": {"agree": 6, "disagree": 0, "too_close_to_tell": 1}, "on_each_pair's_order": {"agree": 20, "disagree": 1}, "mean_difference": 0.151, "mean_absolute_difference_as_percent_of_the_mean_size": 13.7, "mean_absolute_difference_in_changes_between_members_as_percent_of_their_mean_size": 7.9}}}]}